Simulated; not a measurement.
{"formula": "HfAgAu4", "space_group": "C2/m", "property": "plasma frequency and Fermi velocity", "method": {"name": "r²SCAN", "program": "The DFT code and BoltzTraP2 26.3.1", "known_error": "In our tests on 28 metals, its plasma frequencies missed the measured ones by 13% in the median and were mostly too high, most of all in the magnets Fe and FeSn, at 1.7 and 2.6 times the measured."}, "notes": ["BoltzTraP2 interpolated the bands from 1408 irreducible k-points. The sums over the Fermi surface are at 300 K, without spin–orbit coupling. The plasma frequency is Drude's, unscreened. All electrons are taken to have one mean free path λ, which isn't calculated. Correlations that make electrons heavier are left out."], "structure": {"cell": {"a": 4.992, "b": 8.681, "c": 5.026, "beta": 97.07}, "sites": [["Hf", "2a", 0, 0, 0], ["Ag", "2d", 0, 0.5, 0.5], ["Au", "4g", 0, 0.3333, 0], ["Au", "4h", 0, 0.1636, 0.5]], "relaxed_in": "r²SCAN", "starting_structure": "a calculated one from the Alexandria database"}, "values": {"plasma_frequency_eV": 5.17, "rms_fermi_velocity_1e5_m_per_s": 6.24, "resistivity_times_mean_free_path_1e-16_ohm_m2": 12.7, "lowest_plasma_frequency_eV": 4.72, "highest_plasma_frequency_eV": 5.85, "resistivity_times_mean_free_path_along_best_axis_1e-16_ohm_m2": 10.2, "resistivity_times_mean_free_path_along_worst_axis_1e-16_ohm_m2": 15.3}, "ground_state": {"method": "r²SCAN", "program": "dft", "energy_above_hull_meV_per_atom": 51, "magnetic_order": "none"}, "notes_on_the_results": {"notes": ["The plasma frequency is 5.85 eV at 8° from [101], 4.87 at 7° from [10−1] and 4.72 along b, with a root mean square of 5.17. On their own k-mesh, these sums have 0.47 states per eV and atom at the Fermi level.", "The resistivity times λ is 10.2 × 10⁻¹⁶ Ω m² at 7° from [101], 13.9 at 7° from [10−1] and 15.3 along b, with a harmonic mean of 12.7."]}, "run_times": {"this_property": ["r²SCAN single point with band energies (6 atoms, 448 k-points, bands at 192 k-points): 33 s on 4 vCPUs (AMD EPYC).", "r²SCAN single point with band energies, 5 runs (6 atoms, 448 k-points): from 13 s (bands at 320 k-points) to 14 s (bands at 704 k-points) on 16 vCPUs (AMD EPYC), summing to 69 s.", "BoltzTraP2, band interpolation and Boltzmann transport, 3 runs (6 atoms): from 10 s (3 bands, 192 irreducible k-points) to 12 s (4 bands, 1,408 irreducible k-points) on 4 vCPUs (AMD EPYC), summing to 34 s.", "Together these used 23 vCPU-minutes."]}}